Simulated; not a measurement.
{"formula": "CsEuMgTe3", "space_group": "Cmcm", "property": "electric field gradients and quadrupole couplings", "method": {"name": "r²SCAN+rVV10", "program": "dft", "known_error": "In our tests on 74 crystals, none a known magnet or with a U, 83 quadrupole couplings lay typically 10% from the measured ones, but small ones can be far off, and in four salts with nearly degenerate d orbitals Fe's Mössbauer splittings were mostly 1.6 to 3 times too large."}, "notes": ["The gradients are for atoms at rest. Vzz is the tensor's principal value of largest size. A coupling is the size of eQVzz/h, for the isotope's tabulated quadrupole moment Q (Stone, IAEA, INDC(NDS)-0833, 2021). A site's number counts its element's sites in the structure's order.", "Spin–orbit coupling is left out, which can move the gradients at and beside Eu and Te. In our tests it moved some heavy elements' by next to nothing, and Bi's in Bi₂Se₃ by over half.", "We haven't compared a gradient at Eu with measurement, so the known error doesn't cover it.", "The gradients are those of the magnetic state, whose order, uneven filling of the orbitals or slight distortion can give a site a gradient or an asymmetry that the structure's symmetry forbids. Where it makes a site's atoms differ, the largest is given. An NQR line leaves out the hyperfine field of that order, which would split it.", "The remaining notes are on the crystal's structure and ground state.", "r²SCAN puts Eu's filled 4f levels too high, which narrows the gap of a compound of divalent Eu or closes it, and its volume can be 5% too small."], "caution": "Some of these results are doubtful; see the notes after them.", "values": {"sites": {"Cs": {"Vzz_1e21_V_per_m2": 2.21, "asymmetry": 0.1, "isotope": "133Cs", "quadrupole_coupling_size_MHz": 0.183, "highest_NQR_line_MHz": 0.039}, "Eu": {"Vzz_1e21_V_per_m2": 1.93, "asymmetry": 0.89, "isotope": "151Eu", "quadrupole_coupling_size_MHz": 42.2, "highest_NQR_line_MHz": 11.4}, "Mg": {"Vzz_1e21_V_per_m2": -0.76, "asymmetry": 0.22, "Vzz_axis": "along c", "isotope": "25Mg", "quadrupole_coupling_size_MHz": 3.65, "highest_NQR_line_MHz": 1.08}, "Te1": {"Vzz_1e21_V_per_m2": -9.46, "asymmetry": 0.71}, "Te2": {"Vzz_1e21_V_per_m2": 3.52, "asymmetry": 0.41}}}, "structure": {"cell": {"a": 4.626, "b": 16.459, "c": 12.15}, "sites": [["Cs", "4c", 0, 0.2574, 0.25], ["Eu", "4a", 0, 0, 0], ["Mg", "4c", 0, 0.5387, 0.25], ["Te", "4c", 0, 0.9407, 0.25], ["Te", "8f", 0, 0.3736, 0.5549]], "relaxed_in": "r²SCAN+rVV10", "starting_structure": "a calculated one, made by putting other elements into a structure from the Materials Project or the Crystallography Open Database and relaxing it with the learned potential PET-OMat"}, "ground_state": {"method": "r²SCAN+rVV10", "program": "dft", "energy_above_hull_meV_per_atom": 59, "magnetic_order": "antiferromagnetic", "kind_of_order_is_decided_in_this_method": false}, "notes_on_the_results": {"notes": ["At Cs, Eu, Te1 and Te2, a coarser mesh of k-points may change the gradient by up to a quarter, or by 0.04 × 10²¹ V/m² where it is small.", "Where the asymmetry is near 1, Vzz's sign and axis say little.", "The remaining notes are on the crystal's structure and ground state.", "The magnetic order is undecided, since the lowest states are too close to rank with confidence.", "r²SCAN+rVV10 can choose the wrong magnetic order in a metal."]}, "run_times": {"this_property": ["r²SCAN+rVV10 single point with electric field gradients, 2 runs (24 atoms, spin-polarised): 2.5 min (96 k-points) and 5.9 min (216 k-points) on 16 vCPUs (AMD EPYC)."]}}